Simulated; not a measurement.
{"film": "Ir", "face": "Ir(111)", "precursor": "Ir(acac)(CO)2", "co_reactants": ["CH3CH(CH3)OH"], "abbreviations": {"Hacac": "acetylacetone (enol), C5H8O2", "acac": "acetylacetonate, C5H7O2"}, "about": "A calculated cycle of thermal atomic layer deposition (ALD), in growth on one face of the film itself, so it says nothing of nucleation on another material. Its values are calculated, and use a measurement only where they say so. The precursor and the process may never have been tried, and volatility wasn't calculated. * marks an adsorbed species, (g) a gas and (s) a solid. Formulas show which atoms are joined, and no multiple bonds.", "caveat": "In rev-vdW-DF2's tests of this slab with Cl, CO and an adatom, a finer k-mesh than the energies' moved an energy of adsorption by up to 0.02 eV (1.0%), a wider cell (where the site was the same) by 0.05 eV (2.3%), and more held layers by 0.06 eV (2.9%), where the percentages are of those energies' mean size.", "series": ["Thermal ALD on Ir(111) with CH3CH(CH3)OH, in which the metal's precursor changes", "Thermal ALD on Ir(111) from Ir(acac)(CO)2, in which the co-reactant changes", "Thermal ALD from Ir(acac)(CO)2 and CH3CH(CH3)OH, in which the film or its face changes"], "conditions": "Ir(acac)(CO)2 at 10 Pa for 2 s, then CH3CH(CH3)OH at 100 Pa for 10 s, each followed by 5 s in vacuum.", "method": {"slab": "The slab was cut from the crystal at rev-vdW-DF2's lattice (a = 3.859 Å), and is 11.1 Å thick, with its lowest 67% of atoms held.", "dft": "Plane-wave PAW DFT in our DFT code. Each adsorbed fragment and each step was calculated alone on a slab about 11 to 14 Å wide. Learned potentials proposed poses and paths, and rev-vdW-DF2 gave the structures and the adsorbates' harmonic vibrations. r²SCAN+rVV10, optB88-vdW and RPBE are single points on those. optB88-vdW is close kin to rev-vdW-DF2, so their agreement shows little. RPBE has no dispersion, and can leave a molecule unbound on those structures, which acts as a false barrier to its landing, so its kinetics means little for bulky precursors.", "network": "The steps were listed by rule: the loss of each ligand, the scissions of small fragments, chosen transfers of H and of ligands, and the ways to volatile products. A step outside that list may be faster. A metal complex or silane that any of our cycles doses is taken only in the pose in which it lands, even where a step makes it on the face. Some have a form that is lower by 0.2 to about 2 eV, so such a step can be far too slow. A larger ligand breaks down only by the one or two routes that a rough search with the learned potential PET-MAD found easiest, and takes H in one order. That choice matters: for one Ru precursor, adding other cycles' carbon fragments cut the growth 7 to 600 times, and the precursor's own deposition thousands of times.", "rates": "Harmonic transition-state theory, on the adsorbates' own modes less a saddle's lowest, with those under 50 cm⁻¹ raised to that, and ideal gases with their full entropy. There's no tunnelling, and equivalent paths count once. Diffusion and a molecule's landing in its adsorbed state are assumed to have no barrier. An atom joins or leaves a solid, with no barrier, as a bare adatom. On a flat face a lone one usually lies well above the solid, so the last ligand may leave more easily at a real step or island. A metal atom can also do so with one of the face's O, as at a kink, and in a further run with one halogen. Either can give etching, which may or may not be real. Where DFT's layers of a compound film's own elements, or of Al or Zn, gather into islands, atoms also pass straight between those and the solids, which can speed etching as well as growth, though a step's values are a lone adatom's. Other atoms first have to leave theirs.", "simulation": "Our own mean-field rate equations, with 15 sites a nm² and nothing fitted to measurements, ran from the clean face for up to 100 cycles. Residues can go on building up for thousands, so even a growth that isn't marked as still changing may later fall, or stop. By-products never return, one with a metal, Si or B but no C or H leaves no faster than its vapour pressure in that functional allows (where it isn't also a reactant, and the calculated solids and 100 Pa of O2 can make it up; RPBE's is often many powers of ten above the others', and can give false etching), and the face keeps its structure. In a cycle, residues stay on top and block the face, and a solid that their chemical potentials favour is only noted. The precursor was also run by itself, on the steps that all its cycles on this face share, and once more with its metal's carbides, nitrides, oxides and phosphides free to grow and one atomic layer of the film within reach. Any carbon of its own can also become graphite, with no barrier, in a third such run, and in no other. In those three its own O, and its N except on a nitride, are crowded as its other fragments are. No other solid has a surface of its own, so the model can miss the growth of an oxide that ends a real window. The cycles ended sooner only where they repeated exactly, or were very slow to integrate. Any others are marked as still changing if their deposit varied by over 5% plus 0.005 atoms a nm² in the last 30, unless they swing. A swing's mean can depend on the time steps. Bare foreign adatoms that are under 1e-20 a site name no solid, unless the face also holds islands of them, or bare carbon chains.", "crowding": "A fragment's binding weakens as in DFT's layers of it, or of one with the same two or more atoms other than H, and steeply beyond the densest, which a small cell can make too sharp for a large ligand. Any other, and NH3, is raised by the layer's spreading pressure times its van der Waals footprint, and if it's volatile by at most its binding. Any attraction in DFT's layers is left out, unless single atoms gather into islands. A gas with a calculated vapour pressure counts as volatile above 1e-4 Pa, a sharp switch that can itself start or stop the growth. Only this cycle's own layers lend their curves, so another cycle on this face may crowd the same fragment differently. A molecule that may lie on top of the layer takes almost no room, so one that evaporates slowly can pile up past a layer. A metal complex's saddle is raised as its reactants are, and any other by the mean of its two sides. There are no hydrogen bonds between unlike species, so NH3 and H2O are hindered too much. In 5678 of our rev-vdW-DF2 calculations of a fragment or a saddle in a layer of another, made after this rule was chosen, the mean rise was 0.52 eV, and 0.80 eV by this rule, whose mean error was 0.50 eV (77% of the rises' mean size). 40% of those layers were of O, CO, Cl or F, and 75% on pure metals. A full layer can jam, since a step's products need their whole size in it, which can give a false lack of growth. Growth can be very sensitive to those sizes: making one residue 7% smaller cut one cycle's a hundredfold, and giving fragments that differ only in H their own sizes, in place of one, moved some onsets by over 200 K, in several functionals alike. The model also assumes that H crowds only H, that bare metal atoms crowd only each other, that a co-reactant's own O, N, halogen, Si, B, Al or Zn species crowd only each other (but for O beside a halide or oxide precursor), and that all the rest crowd each other. In DFT's layers those groups do crowd each other. The assumption stands in for a real layer's defects and for reactions on top of it, so the groups' amounts can add up to more than a real face holds. One further run has a single group. Where a layer was calculated in two cells, and its lone fragment binds more strongly in the wider one than in the narrower, that gain is left out, as is any smaller repulsion."}, "checks_against_measurements": ["This model missed our pass mark against published processes (70% of each outcome right, and temperatures within 50 K, better than guessing their median and 75% in order). So did an earlier version, whose cases guided its changes. It ran at its own doses, on flat faces, and is fitted to no case, but wasn't built blind to any. Growth counted, self-limited or not, at any temperature that the paper tried, unless one foreign solid stayed favoured. The figures are rev-vdW-DF2's. Its new cases are too few for a pass. Of 6 processes that grew the metal, it grew it in 3, but all of those are just old cases with one more dose. In 6 that grew an oxide or a nitride, it grew no metal, but nothing else either. For 7 precursors, its temperatures of decomposition were a mean 219 K from the published ones (42% of the absolute temperature; +162 K with its sign), or 120 K (23%; +40 K) if their carbon can become graphite, against 85 K for guessing their median. Many of the published ones are only upper bounds, and one is disputed. On the old cases, which are no test of the changes, it grew the metal in 19 of the 24 that did (RPBE in 4, and rev-vdW-DF2 in 2 if every adsorbate crowds every other), and wrongly in 3 of the 11 that didn't. It was off by 78 K (16%; +58 K) in 18 lowest reported temperatures of growth, against 47 K for guessing, and by 267 K (50%; +255 K) in 8 of decomposition, or 126 K (24%; +37 K) with graphite, against 86 K. Temperatures outside 50 to 650 °C count as those ends, and without graphite 9 of the 15 precursors didn't decompose below 650 °C. Most of the processes that grew the metal burn the ligands of Ru, Rh or Ir, and none confirms the model's growth from a chloride, or of a silicide or an aluminide.", "Against the tabulated enthalpies of 26 whole reactions of 12 precursors (halides, carbonyls and RuO₄), for each molecule of precursor, the mean absolute error was 1.57 eV (47% of the mean size) in rev-vdW-DF2, 1.59 (47%) in r²SCAN+rVV10, 1.94 (57%) in optB88-vdW and 1.76 (52%) in RPBE. Every one was too far uphill in every method, so the methods' spread doesn't show this error. VASP repeated three of them in all but RPBE, and was a further 0.05 to 0.36 eV uphill (2% to 13% of the error). In rev-vdW-DF2, 93 differences between them of over 0.3 eV (5.1 on average) were 15% off, and 95% had the right sign. So rev-vdW-DF2 missed our pass mark (0.5 eV and 15%). For 3 that burn two precursors' ligands, the mean absolute error was 5.53 eV (8.9% of the mean size) in rev-vdW-DF2, 4.46 (7.1%) in r²SCAN+rVV10, 5.67 (9.1%) in optB88-vdW and 4.88 (7.8%) in RPBE. So rev-vdW-DF2 missed our pass mark (the same).", "Against 15 barriers of small molecules on Ru, Rh, Ir and NiAl, derived from measurements (three are those of functionals that match molecular beams, one of them RPBE), the mean absolute error was 0.41 eV (46% of the mean size) in rev-vdW-DF2, 0.50 (55%) in r²SCAN+rVV10, 0.35 (39%) in optB88-vdW and 0.16 (18%) in RPBE. On average rev-vdW-DF2 put the 7 from the gas 0.56 eV (77%) too low, the 5 splittings on the surface 0.29 eV (31%) too low and the 3 recombinations 0.28 eV (22%) too high. In rev-vdW-DF2, 29 differences between them of over 0.2 eV (0.87 on average) were 58% off, and 86% had the right sign. So rev-vdW-DF2 missed our pass mark (0.2 eV and 25%, with differences under 50% off and 85% right in sign). RPBE met it. Trends between faces are barely tested. No measured case had a halogen, a precursor or a large ligand, or was on Mo or a silicide.", "Against 9 binding energies of H, O and small molecules on Ru, Rh and Ir, derived from measurements, the mean absolute error was 0.33 eV (29% of the mean size) in rev-vdW-DF2, 0.49 (43%) in r²SCAN+rVV10, 0.33 (29%) in optB88-vdW and 0.29 (25%) in RPBE. In rev-vdW-DF2, all of them were too strong. RPBE's error is mostly that of NH₃ and two alkanes, which it binds too weakly or not at all. In rev-vdW-DF2, 7 differences between them of over 0.2 eV (0.61 on average) were 25% off, and 100% had the right sign. So rev-vdW-DF2 missed our pass mark (0.2 eV and 25%, with differences under 50% off and 85% right in sign). Trends between faces are barely tested. No measured case had a halogen, a precursor or a large ligand, or was on Mo or a compound."], "this_network": {"fragments": 63, "steps": {"with a saddle": 93, "with an estimated top": 2}, "layers": 11}, "how_steps_are_given": "Each functional's list is the reaction energy and the barrier (electronic, in eV), and log10 of the rate constant per second at 200, 300 and 400 °C. All are for the bare face, and count from reactants that lie apart, so crowding changes them. A rate is the constant times each reactant's coverage, and a landing's is for one site at its dose's pressure. The bonds and the prefactor are rev-vdW-DF2's, and the prefactor goes with the electronic barrier at 300 °C. The lists of fastest steps rank only scissions, chosen transfers and desorption, and not additions or most other reverse steps, which may be faster.", "cycle": {"simulation": "rev-vdW-DF2's at 275 °C", "outcome": "unlimited growth, with solid C favoured", "its last cycle's balance for each Ir atom, to two figures, without traces but with side reactions, which an endless supply of gas can make huge": "Ir(acac)(CO)2(g) → Ir(s) + 1.5 C2H2(g) + 4 CO(g) + 2 H2(g)", "doubt": "For its gases to leave at 275 °C, the model's crowding has to weaken their binding: C2H2's by at least 1.0 eV. On a real face they may stay, or react in another way.", "route": "One closed route along that cycle's net flows, for one unit of Ir. Others run beside it, so its net reaction needn't be the balance. On balance this route takes up no CH3CH(CH3)OH.", "net": {"reaction": "Ir(acac)(CO)2(g) → Ir(s) + 3/2 C2H2(g) + 4 CO(g) + 2 H2(g)", "electronic energy, and free energy at 200, 300 and 400 °C with each gas at 1 bar, in eV": {"rev-vdW-DF2": [8.03, 2.69, 1.74, 0.8], "r²SCAN+rVV10": [8.64, 3.3, 2.36, 1.42], "optB88-vdW": [7.86, 2.52, 1.58, 0.63], "RPBE": [7.3, 1.96, 1.02, 0.08]}, "agreement": "The functionals agree on the sign at 300 °C, where they differ by up to 1.34 eV, or 80% of its mean size.", "by_other_methods": {"about": "Enthalpy at 298 K, partly from measurement. The gases and the solid's free atoms are in each method, in Gaussians, with rev-vdW-DF2's vibrations. The atoms condense by their elements' measured enthalpies of sublimation (CRC Handbook, 2000), and a compound forms from its elements in rev-vdW-DF2. It has no spin–orbit coupling, whose lowering of a heavy atom would put deposition further downhill. No rate or simulation uses it. Against the tabulated enthalpies of 12 reductions of gaseous halides and oxides by H₂, the mean absolute error was 0.46 eV (20% of the mean size) in ωB97M-V, 0.55 (23%) in ωB97M(2) and 0.35 (15%) in CCSD(T). So ωB97M-V missed our pass mark (0.5 eV and 15%). On the 26 reactions by which the slabs' methods were checked, the mean absolute error was 0.72 eV (21% of the mean size) in ωB97M-V, 0.85 (25%) in ωB97M(2) and 0.32 (9.4%) in CCSD(T). On the 3 that burn ligands, the mean absolute error was 1.68 eV (2.7% of the mean size) in ωB97M-V, 1.68 (2.7%) in ωB97M(2) and 0.32 (2.1%) in CCSD(T) (on the 1 that gave a value). No scored case had Rh or Ir.", "enthalpy_at_25_°C_eV": {"CCSD(T)": 5.97, "ωB97M-V": 5.99, "ωB97M(2)": 6.64}}}, "doses": [{"dose": "Ir(acac)(CO)2", "sum": "Ir(acac)(CO)2(g) + 2 CH* → Ir(s) + CH3C(C)O* + 3/2 C2H2(g) + 3 CO(g) + 3/2 H2(g)", "steps": [{"step": "Ir(acac)(CO)2(g) → Ir(acac)(CO)2*", "rev-vdW-DF2": [-2.99, 0.0, 3.6, 3.6, 3.6], "r²SCAN+rVV10": [-3.57, 0.0, 3.6, 3.6, 3.6], "optB88-vdW": [-3.0, 0.0, 3.6, 3.6, 3.6], "RPBE": [-0.96, 0.0, 3.6, 3.6, 3.6]}, {"step": "Ir(acac)(CO)2* → Ir(acac)(CO)* + CO*", "rev-vdW-DF2": [-0.07, 0.42, 7.6, 8.3, 8.8], "r²SCAN+rVV10": [-0.07, 0.35, 8.3, 8.9, 9.4], "optB88-vdW": [-0.08, 0.45, 7.3, 8.1, 8.6], "RPBE": [-0.33, 0.79, 3.7, 5.1, 6.1], "bonds_at_the_saddle": "Ir–C 2.91 Å", "log10_prefactor": 12.0}, {"step": "Ir(acac)(CO)* → Ir(acac)* + CO*", "rev-vdW-DF2": [-0.04, 0.33, 8.7, 9.2, 9.6], "r²SCAN+rVV10": [-0.18, 0.22, 9.8, 10.1, 10.4], "optB88-vdW": [0.06, 0.34, 8.5, 9.1, 9.5], "RPBE": [0.39, 0.83, 3.3, 4.8, 5.9], "bonds_at_the_saddle": "Ir–C 2.63 Å", "log10_prefactor": 12.1}, {"step": "Ir(acac)* → Ir(CH3C(O)CC(CH3)O)* + H*", "rev-vdW-DF2": [-0.18, 0.9, 5.1, 6.5, 7.6], "r²SCAN+rVV10": [-0.25, 0.91, 4.9, 6.4, 7.5], "optB88-vdW": [-0.1, 0.95, 4.4, 6.0, 7.2], "RPBE": [0.08, 1.09, 3.0, 4.9, 6.1], "bonds_at_the_saddle": "C–H 1.50 Å", "log10_prefactor": 14.4}, {"step": "Ir(CH3C(O)CC(CH3)O)* → Ir* + CH3C(O)CC(CH3)O*", "rev-vdW-DF2": [0.32, 0.93, 3.7, 5.5, 6.7], "r²SCAN+rVV10": [0.33, 0.97, 3.3, 5.1, 6.4], "optB88-vdW": [0.27, 0.83, 4.8, 6.3, 7.4], "RPBE": [0.18, 0.78, 5.3, 6.7, 7.8], "bonds_at_the_saddle": "Ir–O 2.68 Å", "log10_prefactor": 13.6}, {"step": "CH3C(O)CC(CH3)O* → CH3C(C)O* + CH3CO*", "rev-vdW-DF2": [-0.19, 0.73, 5.0, 6.3, 7.1], "r²SCAN+rVV10": [-0.17, 0.74, 4.9, 6.2, 7.1], "optB88-vdW": [-0.17, 0.83, 4.0, 5.4, 6.4], "RPBE": [-0.48, 0.88, 3.5, 5.0, 6.0], "bonds_at_the_saddle": "C–C 1.90 Å", "log10_prefactor": 12.7}, {"step": "CH3CO* → CH2CO* + H*", "rev-vdW-DF2": [0.23, 0.95, 3.2, 4.7, 5.8], "r²SCAN+rVV10": [0.11, 0.88, 3.9, 5.4, 6.4], "optB88-vdW": [0.33, 1.08, 1.8, 3.5, 4.8], "RPBE": [0.49, 1.19, 0.6, 2.6, 4.0], "bonds_at_the_saddle": "C–H 1.48 Å", "log10_prefactor": 13.1}, {"step": "CH2CO* → CHCO* + H*", "rev-vdW-DF2": [-0.23, 0.38, 10.8, 11.3, 11.7], "r²SCAN+rVV10": [-0.17, 0.45, 10.1, 10.7, 11.2], "optB88-vdW": [-0.22, 0.42, 10.3, 10.9, 11.4], "RPBE": [-0.35, 0.26, 12.1, 12.4, 12.6], "bonds_at_the_saddle": "C–H 1.43 Å", "log10_prefactor": 14.7}, {"step": "CHCO* → CO* + CH*", "rev-vdW-DF2": [-1.31, 0.41, 9.4, 10.1, 10.6], "r²SCAN+rVV10": [-1.49, 0.37, 9.9, 10.5, 10.9], "optB88-vdW": [-1.3, 0.44, 9.2, 9.9, 10.4], "RPBE": [-1.37, 0.39, 9.6, 10.3, 10.8], "bonds_at_the_saddle": "C–C 1.66 Å", "log10_prefactor": 13.7}, {"step": "CO* → CO(g)", "times": "3", "rev-vdW-DF2": [2.18, 2.18, -6.5, -2.7, 0.0], "r²SCAN+rVV10": [2.43, 2.43, -9.2, -4.8, -1.8], "optB88-vdW": [2.13, 2.13, -6.0, -2.3, 0.4], "RPBE": [1.8, 1.8, -2.5, 0.7, 2.9], "log10_prefactor": 16.5}, {"step": "2 CH* → C2H2*", "times": "3/2", "rev-vdW-DF2": [0.63, 1.26, -0.6, 1.8, 3.5], "r²SCAN+rVV10": [0.71, 1.31, -1.2, 1.3, 3.0], "optB88-vdW": [0.56, 1.23, -0.3, 2.0, 3.6], "RPBE": [0.58, 1.23, -0.3, 2.0, 3.6], "bonds_at_the_saddle": "C–C 2.33 Å", "log10_prefactor": 12.9}, {"step": "C2H2* → C2H2(g)", "times": "3/2", "rev-vdW-DF2": [3.06, 3.06, -14.7, -9.2, -5.3], "r²SCAN+rVV10": [3.38, 3.38, -18.1, -12.0, -7.7], "optB88-vdW": [2.89, 2.89, -13.0, -7.7, -4.0], "RPBE": [2.31, 2.31, -6.8, -2.6, 0.3], "log10_prefactor": 17.7}, {"step": "2 H* → H2*", "times": "3/2", "rev-vdW-DF2": [0.96, 1.01, 4.0, 6.0, 7.3], "r²SCAN+rVV10": [1.18, 1.19, 2.2, 4.4, 6.0], "optB88-vdW": [0.88, 0.95, 4.7, 6.5, 7.8], "RPBE": [0.77, 0.93, 4.9, 6.7, 7.9], "bonds_at_the_saddle": "H–H 0.76 Å", "log10_prefactor": 14.9}, {"step": "H2* → H2(g)", "times": "3/2", "rev-vdW-DF2": [0.05, 0.05, 11.1, 11.0, 11.0], "r²SCAN+rVV10": [0.06, 0.06, 11.0, 10.9, 10.9], "optB88-vdW": [0.06, 0.06, 11.0, 10.9, 10.9], "RPBE": [-0.02, 0.0, 11.8, 11.6, 11.5], "log10_prefactor": 11.4}, {"step": "Ir* → Ir(s)", "reaction_energy_eV": {"rev-vdW-DF2": -1.83, "r²SCAN+rVV10": -1.93, "optB88-vdW": -1.73, "RPBE": -1.72}}]}, {"dose": "CH3CH(CH3)OH", "sum": "CH3C(C)O* → CO(g) + 1/2 H2(g) + 2 CH*", "steps": [{"step": "CH3C(C)O* → CH3CO* + C*", "rev-vdW-DF2": [-0.16, 0.63, 5.1, 6.3, 7.0], "r²SCAN+rVV10": [-0.36, 0.52, 6.3, 7.2, 7.8], "optB88-vdW": [-0.11, 0.71, 4.3, 5.6, 6.5], "RPBE": [0.12, 0.95, 1.7, 3.4, 4.6], "bonds_at_the_saddle": "C–C 1.96 Å", "log10_prefactor": 11.8}, {"step": "CH3CO* → CH2CO* + H*", "values": "as above"}, {"step": "CH2CO* → CHCO* + H*", "values": "as above"}, {"step": "CHCO* → CO* + CH*", "values": "as above"}, {"step": "CO* → CO(g)", "values": "as above"}, {"step": "C* + H* → CH*", "rev-vdW-DF2": [-0.47, 0.63, 6.5, 7.6, 8.4], "r²SCAN+rVV10": [-0.37, 0.68, 6.0, 7.2, 8.1], "optB88-vdW": [-0.5, 0.66, 6.2, 7.3, 8.2], "RPBE": [-0.54, 0.62, 6.6, 7.7, 8.5], "bonds_at_the_saddle": "C–H 1.53 Å", "log10_prefactor": 13.2}, {"step": "2 H* → H2*", "times": "1/2", "values": "as above"}, {"step": "H2* → H2(g)", "times": "1/2", "values": "as above"}]}]}, "competing_reactions": {"fastest_steps_of_each_reactant_and_ligand": {"Ir(acac)(CO)2*": [{"step": "Ir(acac)(CO)2* → Ir(acac)(CO)* + CO*", "values": "as above"}, {"step": "Ir(acac)(CO)2* → Ir(CH3C(O)CC(CH3)O)(CO)2* + H*", "rev-vdW-DF2": [-0.22, 1.02, 3.0, 4.6, 5.7], "r²SCAN+rVV10": [-0.32, 0.99, 3.4, 4.9, 6.0], "optB88-vdW": [-0.03, 1.22, 0.9, 2.8, 4.2], "RPBE": [0.31, 1.53, -2.5, 0.1, 1.9], "bonds_at_the_saddle": "C–H 1.48 Å", "log10_prefactor": 13.6}, {"step": "Ir(acac)(CO)2* → Ir(CO)2* + acac*", "note": "Its top is the highest of several saddles.", "rev-vdW-DF2": [0.35, 1.16, 0.5, 2.6, 4.1], "r²SCAN+rVV10": [0.35, 1.17, 0.5, 2.6, 4.0], "optB88-vdW": [0.43, 1.21, 0.0, 2.2, 3.7], "RPBE": [0.48, 1.47, -2.7, -0.1, 1.8], "bonds_at_the_saddle": "Ir–O 2.51 Å", "log10_prefactor": 12.8}, {"step": "Ir(acac)(CO)2* → Ir(acac)(CO)2(g)", "rev-vdW-DF2": [2.99, 2.99, -12.9, -7.4, -3.6], "r²SCAN+rVV10": [3.57, 3.57, -19.0, -12.5, -7.9], "optB88-vdW": [3.0, 3.0, -13.0, -7.5, -3.7], "RPBE": [0.96, 0.96, 8.7, 10.4, 11.5], "log10_prefactor": 18.9}], "CH3CH(CH3)OH*": [{"step": "CH3CH(CH3)OH* → CH3CH(CH3)OH(g)", "rev-vdW-DF2": [0.86, 0.86, 8.1, 9.6, 10.6], "r²SCAN+rVV10": [1.09, 1.09, 5.7, 7.6, 8.9], "optB88-vdW": [0.91, 0.91, 7.6, 9.1, 10.2], "RPBE": [-0.03, 0.0, 13.0, 13.1, 13.1], "log10_prefactor": 17.2}, {"step": "CH3CH(CH3)OH* → CH3CH(CH3)O* + H*", "rev-vdW-DF2": [0.05, 0.71, 7.0, 8.0, 8.6], "r²SCAN+rVV10": [-0.05, 0.75, 6.6, 7.6, 8.3], "optB88-vdW": [0.05, 0.75, 6.6, 7.6, 8.3], "RPBE": [0.33, 0.9, 5.0, 6.3, 7.2], "bonds_at_the_saddle": "O–H 1.46 Å", "log10_prefactor": 14.2}, {"step": "CH3CH(CH3)OH* → CH3C(CH3)OH* + H*", "rev-vdW-DF2": [-0.17, 0.8, 6.6, 7.8, 8.7], "r²SCAN+rVV10": [-0.3, 0.85, 6.1, 7.4, 8.4], "optB88-vdW": [-0.1, 0.86, 5.9, 7.3, 8.3], "RPBE": [0.25, 0.94, 5.1, 6.6, 7.7], "bonds_at_the_saddle": "C–H 1.86 Å", "log10_prefactor": 14.9}], "acac*": [{"step": "acac* → CH3C(O)CC(CH3)O* + H*", "rev-vdW-DF2": [-0.39, 0.5, 9.4, 10.2, 10.7], "r²SCAN+rVV10": [-0.48, 0.52, 9.2, 10.0, 10.5], "optB88-vdW": [-0.36, 0.51, 9.2, 10.0, 10.6], "RPBE": [-0.46, 0.32, 11.2, 11.7, 12.0], "bonds_at_the_saddle": "C–H 1.48 Å", "log10_prefactor": 14.5}, {"step": "acac* → CH3C(CH)O* + CH3CO*", "rev-vdW-DF2": [-0.71, 0.39, 9.1, 9.8, 10.3], "r²SCAN+rVV10": [-0.8, 0.41, 9.0, 9.7, 10.2], "optB88-vdW": [-0.7, 0.37, 9.3, 10.0, 10.4], "RPBE": [-0.94, 0.36, 9.5, 10.1, 10.6], "bonds_at_the_saddle": "C–C 2.10 Å", "log10_prefactor": 13.2}], "CO*": [{"step": "CO* → CO(g)", "values": "as above"}, {"step": "CO* → C* + O*", "rev-vdW-DF2": [1.25, 3.12, -20.5, -14.8, -10.8], "r²SCAN+rVV10": [1.18, 3.24, -21.8, -15.9, -11.8], "optB88-vdW": [1.36, 3.23, -21.7, -15.8, -11.7], "RPBE": [1.66, 3.49, -24.5, -18.1, -13.6], "bonds_at_the_saddle": "C–O 1.82 Å", "log10_prefactor": 12.6}]}, "the_precursor_alone": {"about": "One dose and purge of the precursor on the clean face at 400 °C, in rev-vdW-DF2's simulation.", "gases_given_off_less_taken_up_per_nm2": {"CO(g)": 46, "H2(g)": 26, "C2H2(g)": 14, "Ir(acac)(CO)2(g)": -12, "CH2CO(g)": 0.66}, "left_on_each_nm2": {"C*": 3.1, "CH*": 1.4, "C2*": 0.85, "CHC*": 0.3}, "one_of_its_routes": "Ir(acac)(CO)2(g) → Ir(s) + 3/2 C2H2(g) + 4 CO(g) + 2 H2(g)", "steps": [{"step": "Ir(acac)(CO)2(g) → Ir(acac)(CO)2*", "values": "as above"}, {"step": "Ir(acac)(CO)2* → Ir(acac)(CO)* + CO*", "values": "as above"}, {"step": "Ir(acac)(CO)* → Ir(acac)* + CO*", "values": "as above"}, {"step": "Ir(acac)* → Ir(CH3C(O)CC(CH3)O)* + H*", "values": "as above"}, {"step": "Ir(CH3C(O)CC(CH3)O)* → Ir* + CH3C(O)CC(CH3)O*", "values": "as above"}, {"step": "CH3C(O)CC(CH3)O* → CH3C(C)O* + CH3CO*", "values": "as above"}, {"step": "CH3C(C)O* → CH3CO* + C*", "values": "as above"}, {"step": "CH3CO* → CH2CO* + H*", "times": "2", "values": "as above"}, {"step": "CH2CO* → CHCO* + H*", "times": "2", "values": "as above"}, {"step": "CHCO* → CO* + CH*", "times": "2", "values": "as above"}, {"step": "CO* → CO(g)", "times": "4", "values": "as above"}, {"step": "C* + H* → CH*", "values": "as above"}, {"step": "2 CH* → C2H2*", "times": "3/2", "values": "as above"}, {"step": "C2H2* → C2H2(g)", "times": "3/2", "values": "as above"}, {"step": "2 H* → H2*", "times": "2", "values": "as above"}, {"step": "H2* → H2(g)", "times": "2", "values": "as above"}, {"step": "Ir* → Ir(s)", "values": "as above"}]}, "by_thermodynamics": {"about": "Each reactant's most favourable overall reaction by itself or with the film, whatever its rate, among the calculated solids and this network's gases, by rev-vdW-DF2's free energy at 300 °C.", "Ir(acac)(CO)2": {"reaction": "Ir(acac)(CO)2(g) → Ir(s) + 13/4 C(s) + 2 CO2(g) + 7/4 CH4(g)", "electronic energy, and free energy at 200, 300 and 400 °C with each gas at 1 bar, in eV": {"rev-vdW-DF2": [-2.57, -4.21, -4.52, -4.82], "r²SCAN+rVV10": [-2.59, -4.23, -4.54, -4.84], "optB88-vdW": [-2.44, -4.08, -4.39, -4.69], "RPBE": [-2.17, -3.81, -4.12, -4.43]}, "agreement": "The functionals agree on the sign at 300 °C, where they differ by up to 0.42 eV, or 10% of its mean size."}, "CH3CH(CH3)OH": {"reaction": "CH3CH(CH3)OH(g) → 1/2 C(s) + 1/2 CO2(g) + 2 CH4(g)", "electronic energy, and free energy at 200, 300 and 400 °C with each gas at 1 bar, in eV": {"rev-vdW-DF2": [-0.65, -1.7, -1.89, -2.07], "r²SCAN+rVV10": [-0.63, -1.68, -1.87, -2.05], "optB88-vdW": [-0.7, -1.75, -1.94, -2.12], "RPBE": [-0.94, -1.99, -2.18, -2.36]}, "agreement": "The functionals agree on the sign at 300 °C, where they differ by up to 0.31 eV, or 16% of its mean size."}}, "decomposition_in_the_gas": {"method": "Single points in Gaussian bases in our DFT code, on PBE0-D3(BJ) structures, for the single steps that a search with the learned potential OrbMol-v2 found likeliest. Saddles have transition-state theory's rates, and bonds that break without one a ceiling, from rejoining at every collision. The rates are for 10 Pa of the vapour in 100 Pa of N2, and are forward ones alone, so less is lost where the products rejoin. Surfaces, chains and routes of several steps aren't counted, and can be far faster. Against 5 measured rates of silanes' and aluminium alkyls' eliminations at high pressure, the rates were off by a mean factor of 18.1 in ωB97M-V, 19.8 in PBE0-D3(BJ) and 86.0 in r²SCAN-D4. As free-energy barriers, in ωB97M-V, 8 differences between them of over 0.2 eV (0.68 on average) were 29% off, and 100% had the right sign. So ωB97M-V missed our pass mark (tenfold, with differences under 50% off and 85% right in sign). No transition metal's rate was checked, nor the slowing at low pressure. These rates aren't in the simulation.", "Ir(acac)(CO)2": {"fastest_at_400_°C": "Ir(acac)(CO)2 → Ir(acac)(CO) + CO", "log10 of a ceiling on the calculated channels' forward rate per second at 200, 300 and 400 °C": {"ωB97M-V": [-11.7, -6.4, -2.7], "PBE0-D3(BJ)": [-14.8, -9.0, -5.0], "r²SCAN-D4": [-15.8, -9.8, -5.7], "ωB97M(2)": [-13.8, -8.1, -4.2], "CCSD(T)": [-12.9, -7.4, -3.6]}}, "CH3CH(CH3)OH": {"fastest_at_400_°C": "CH3CH(CH3)OH → CH3CHCH2 + H2O", "log10 of the calculated channels' forward rate per second at 200, 300 and 400 °C": {"ωB97M-V": [-16.1, -10.9, -7.3], "PBE0-D3(BJ)": [-15.7, -10.5, -6.9], "r²SCAN-D4": [-14.0, -9.2, -5.6], "ωB97M(2)": [-16.6, -11.3, -7.6], "CCSD(T)": [-16.9, -11.6, -7.8]}}}}, "simulated_growth": {"about": "Simulated every 25 °C. Growth is the metal's atoms a nm² in the last cycle, and counts from 0.15. It's unlimited, as in chemical vapour deposition, if it's over 30 or if a dose of the precursor by itself still deposits over a quarter as much after 200 to 1,900 s of it, on the shared steps, which lack any traps or routes that this cycle's add. That deposit may then still be changing, by tenfold or more. What one reactant deposits otherwise is named at about that share, and etching is a net loss of the metal. Such rates assume an endless supply of gas. Self-limited growth needn't be saturated, since the cycle may clear the residues that stop a reactant by itself. A window is where growth is self-limited, the metal's share of the deposit is within 9 at.% of the film's, the precursor doesn't go on depositing with its residues, and no foreign solid is named. One is named only if it's favoured at the end of every dose (in unlimited growth, of the precursor's), among the elements and the incomplete set of compounds, nearly all binary, that were calculated. The face also has to hold over one atom a nm² of each of its foreign elements, even if only in whole ligands, so a solid may be favoured within a window too. Of several, the one that gains most for each of its atoms is named, though another may be more stable. All four functionals put every checked deposition from a halide, a carbonyl or RuO4 too far uphill, by about half of its enthalpy's mean size, so a lack of growth, or etching, may be false even where they agree.", "doubt": "The precursor's carbon has no sink in the model's main runs, so any that stays shuts the face, and limits the growth by assumption. A lack of deposition by the precursor alone, or a window's upper end, is therefore no sign that it's stable. In the other limit, if its carbon can also become graphite with no barrier, which may be too easy, the precursor alone first goes on depositing at 175 °C in rev-vdW-DF2. Only bare C atoms and chains become graphite, so any other fragments can jam the face, and delay that by over 100 K.", "rev-vdW-DF2": {"outcomes": {"50 to 250 °C": "no growth of Ir, with solid C favoured", "275 to 650 °C": "unlimited growth, with solid C favoured"}, "°C": [100, 150, 200, 250, 300, 350, 400], "Ir in a cycle": [0, 0, 0, 0.051, 0.62, 2.4, 9.1], "Ir from the precursor alone, with no sink for its carbon": [0, 0.015, 0, 0.018, 0.36, 2.4, 8.9], "Ir from the precursor alone, if its residues can form solids, and its carbon graphite, with no barrier": [0, 0.11, 1.5, 22, 220, 1600, 8200], "C left in broken ligands by its first dose": [6.7, 5.9, 7.4, 13, 13, 8.8, 6.8], "at_250_°C_where_the_cycles_give_no_growth": {"left_on_each_nm2": {"CH*": 4.7, "CH3C(C)O*": 2.3, "CH2C*": 0.23, "CHC*": 0.12}, "most_limiting_step": "C2H2* → C2H2(g), in the dose and purge of CH3CH(CH3)OH. Its barrier on the bare face is 3.06 eV. Made ten times faster both ways, it raises the growth a few cycles later from 0.051 to 0.13, the most of 11 tried that pile up no residue. Over the last 20 of 200 more cycles the mean growth is 0.14 with that haste, and 0.051 without."}}, "r²SCAN+rVV10": {"outcomes": {"50 to 300 °C": "no growth of Ir, with solid C favoured", "325 to 650 °C": "unlimited growth, with solid C favoured"}, "°C": [100, 150, 200, 250, 300, 350, 400], "Ir in a cycle": [0, 0.0098, 0, 0.0095, 0.15, 1.0, 7.6], "Ir from the precursor alone, with no sink for its carbon": [0, 0.0058, 0, 0, 0.11, 0.95, 7.5], "Ir from the precursor alone, if its residues can form solids, and its carbon graphite, with no barrier": [0, 0.021, 0.37, 4.4, 47, 370, 2200], "C left in broken ligands by its first dose": [7.5, 6.3, 5.0, 8.2, 10, 9.7, 8.7], "at_300_°C_where_the_cycles_give_no_growth": {"left_on_each_nm2": {"CH*": 8.3, "CHC*": 0.4, "CH2C*": 0.23, "C*": 0.1}, "most_limiting_step": "C2H2* → C2H2(g), in the dose and purge of Ir(acac)(CO)2. Its barrier on the bare face is 3.38 eV. Made ten times faster both ways, it raises the growth a few cycles later from 0.15 to 0.34, the most of 14 tried that pile up no residue. Over the last 20 of 200 more cycles the mean growth is 0.34 with that haste, and 0.15 without."}}, "optB88-vdW": {"outcomes": {"50 to 275 °C": "no growth of Ir, with solid C favoured", "300 to 650 °C": "unlimited growth, with solid C favoured"}, "°C": [100, 150, 200, 250, 300, 350, 400], "Ir in a cycle": [0, 0, 0, 0.026, 0.56, 3.1, 8.4], "Ir from the precursor alone, with no sink for its carbon": [0, 0.008, 0, 0.0073, 0.21, 1.9, 8.3], "Ir from the precursor alone, if its residues can form solids, and its carbon graphite, with no barrier": [0, 0.12, 2.1, 33, 340, 2400, 12000], "C left in broken ligands by its first dose": [7.3, 6.3, 11, 16, 16, 12, 5.7], "at_275_°C_where_the_cycles_give_no_growth": {"left_on_each_nm2": {"CH3C(C)O*": 4.9, "CH*": 0.72}, "most_limiting_step": "CH3CO* → CH2CO* + H*, in the dose and purge of CH3CH(CH3)OH. Its barrier on the bare face is 1.08 eV. Made ten times faster both ways, it raises the growth a few cycles later from 0.14 to 0.63, the most of 16 tried that pile up no residue. Over the last 20 of 200 more cycles the mean growth is 0.63 with that haste, and 0.14 without."}}, "RPBE": {"outcomes": {"50 to 650 °C": "no growth of Ir, with solid C favoured"}, "°C": [100, 150, 200, 250, 300, 350, 400], "Ir in a cycle": [0, 0, 0, 0, 0, 0, 0], "Ir from the precursor alone, with no sink for its carbon": [0, 0, 0, 0, 0, 0, 0], "Ir from the precursor alone, if its residues can form solids, and its carbon graphite, with no barrier": [0, 0.0072, 0.036, 0.32, 0.53, 0.47, 0.38], "C left in broken ligands by its first dose": [0, 0.23, 0.91, 0.76, 0.98, 0.93, 0.73], "at_400_°C_where_the_cycles_give_no_growth": {"left_on_each_nm2": {"C*": 1.8}, "most_limiting_step": "The face is still slowly filling with C, of which the doses remove less than they bring."}}, "rev-vdW-DF2, if every adsorbate crowds every other": {"50 to 250 °C": "no growth of Ir, with solid C favoured", "275 to 650 °C": "unlimited growth, with solid C favoured"}}, "one_simulated_cycle": {"about": "Cycle 30 of rev-vdW-DF2's simulation at 275 °C, on each nm². Only the largest amounts are given.", "doses": [{"dose": "Ir(acac)(CO)2", "gases_given_off_less_taken_up": {"CO(g)": 0.53, "H2(g)": 0.21, "Ir(acac)(CO)2(g)": -0.2, "C2H2(g)": 0.19}, "left_after_its_purge": {"CH*": 4.9, "CH3C(C)O*": 2.1, "CH2C*": 0.27, "CHC*": 0.18}}, {"dose": "CH3CH(CH3)OH", "gases_given_off_less_taken_up": {"CO(g)": 0.28, "H2(g)": 0.19, "C2H2(g)": 0.12}, "left_after_its_purge": {"CH*": 5.2, "CH3C(C)O*": 1.8, "CH2C*": 0.25, "CHC*": 0.21, "C*": 0.079}}]}, "simulated_window_up_to_400_°C": {"rev-vdW-DF2": "none", "r²SCAN+rVV10": "none", "optB88-vdW": "none", "RPBE": "none", "agreement": "No functional has one.", "rev-vdW-DF2, if every adsorbate crowds every other": "none"}}